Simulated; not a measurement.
{"formula": "LaO2", "space_group": "P-1", "property": "phonon spectrum", "method": {"name": "harmonic phonons by finite displacements in r²SCAN", "program": "The DFT code for the forces and phonopy 4.13 for the interpolation, with our own scripts for the force constants and sums", "known_error": "In our tests of r²SCAN on magnetic insulators, mostly with a U, the highest optical frequency at Γ, without any longitudinal shift, was typically 1% from the measured one and at worst 35% (17 crystals), and the entropy, which lacks the spins' part, up to 22% too low (4)."}, "notes": ["The force constants are from frozen waves at 8 distinct wavevectors, on a superlattice that is at least 7 Å across.", "The LO–TO splitting is from Born charges and ε∞ found by perturbation theory with PBEsol, on the crystal as relaxed in PBEsol, so the longitudinal modes and the highest frequency are less sure than the rest.", "On a superlattice under 10 Å across the displacements may be off by 5% or more, since it has few of the long waves on which they rest.", "The sums over the modes are given whether or not the crystal survives to each temperature, and leave out anharmonicity, thermal expansion and the spins' part.", "An instability between the calculated wavevectors could be missed, as could a weak one to a uniform strain.", "The Debye temperature is that of a Debye spectrum with the same mean frequency, and can lie far from the usual one, which rests on the sound waves.", "The dispersion's lines are in the reciprocal axes of the conventional cell, and run from Γ up to the wave that doubles the primitive cell. A point with * is interpolated, which is least sure for the lowest branches, and can make a real mode imaginary. At ζ = 0 the longitudinal modes have their shift for that direction. On a superlattice under 10 Å across, a low mode with * can be off by half or more, as one was in our test of HfVGe.", "Wavevectors q are in the reciprocal axes of the conventional cell.", "The remaining notes are on the crystal's structure and ground state.", "Where the moments lie on non-metals, the gap in r²SCAN can be far narrower than a hybrid functional's.", "r²SCAN can choose the wrong magnetic order, or give one to a crystal that really has none."], "caution": "The crystal's structure or ground state is in some doubt; see the notes after the results.", "structure": {"cell": {"a": 3.952, "b": 6.009, "c": 7.028, "alpha": 67.08, "beta": 74.56, "gamma": 88.49}, "sites": [["La", "1a", 0, 0, 0], ["La", "2i", 0.3592, 0.4173, 0.2987], ["O", "2i", 0.1306, 0.96, 0.5447], ["O", "2i", 0.159, 0.3787, 0.6793], ["O", "2i", 0.4868, 0.2302, 0.0439]], "relaxed_in": "r²SCAN", "starting_structure": "a calculated one from the Alexandria database"}, "values": {"has_imaginary_modes": false, "highest_frequency_cm-1": 1170, "optical_frequencies_at_gamma_cm-1": [70, 98, 106, 110, 138, 150, 170, 186, 194, 232, 256, 258, 259, 281, 288, 313, 327, 340, 347, 373, 393, 456, 513, 1170], "frequencies_at_zone_boundary_cm-1": {"q = (0, 1/2, 1/2)": [38, 66, 76, 91, 92, 111, 111, 135, 135, 166, 174, 195, 211, 260, 270, 283, 298, 302, 314, 346, 357, 366, 380, 456, 495, 512, 1169], "q = (0, 1/2, 0)": [52, 69, 75, 76, 86, 95, 111, 123, 147, 175, 179, 194, 209, 268, 271, 280, 294, 310, 327, 334, 345, 360, 387, 470, 477, 522, 1169], "q = (1/2, 0, 0)": [52, 92, 100, 100, 121, 136, 137, 156, 160, 184, 184, 214, 224, 260, 264, 292, 295, 297, 300, 307, 318, 330, 385, 477, 503, 514, 1153], "q = (1/2, 1/2, 0)": [59, 78, 92, 113, 121, 123, 152, 155, 170, 171, 193, 196, 260, 266, 271, 276, 296, 299, 300, 320, 330, 353, 353, 460, 499, 509, 1153], "q = (0, 0, 1/2)": [62, 67, 70, 86, 92, 106, 118, 125, 131, 158, 170, 203, 243, 252, 259, 260, 300, 305, 319, 347, 353, 361, 385, 464, 504, 505, 1170], "q = (1/2, 1/2, 1/2)": [70, 89, 92, 111, 119, 124, 148, 160, 170, 179, 181, 200, 256, 266, 272, 287, 294, 296, 310, 316, 332, 350, 351, 447, 506, 508, 1152], "q = (1/2, 0, 1/2)": [74, 86, 108, 111, 114, 118, 138, 162, 163, 185, 188, 198, 238, 258, 272, 279, 285, 292, 301, 314, 320, 330, 387, 466, 506, 516, 1153]}, "dispersion_cm-1": {"(ζ, 0, 0)": {"ζ = 0": [0, 0, 0, 72, 98, 110, 113, 141, 150, 170, 189, 194, 244, 256, 258, 268, 288, 309, 313, 327, 347, 373, 393, 437, 459, 513, 1170], "ζ = 1/4*": [46, 57, 72, 94, 110, 120, 140, 150, 160, 170, 178, 200, 221, 250, 264, 273, 285, 304, 315, 320, 338, 360, 389, 464, 489, 499, 1162], "ζ = 1/2": [52, 92, 100, 100, 121, 136, 137, 156, 160, 184, 184, 214, 224, 260, 264, 292, 295, 297, 300, 307, 318, 330, 385, 477, 503, 514, 1153]}, "(0, ζ, 0)": {"ζ = 0": [0, 0, 0, 70, 100, 106, 110, 139, 150, 170, 192, 194, 234, 258, 259, 280, 288, 312, 313, 327, 340, 373, 393, 439, 470, 513, 1170], "ζ = 1/4*": [37, 44, 65, 83, 93, 101, 115, 124, 127, 172, 194, 195, 220, 263, 271, 281, 288, 305, 318, 337, 343, 367, 390, 450, 477, 518, 1170], "ζ = 1/2": [52, 69, 75, 76, 86, 95, 111, 123, 147, 175, 179, 194, 209, 268, 271, 280, 294, 310, 327, 334, 345, 360, 387, 470, 477, 522, 1169]}, "(0, 0, ζ)": {"ζ = 0": [0, 0, 0, 76, 99, 107, 110, 144, 150, 170, 187, 194, 234, 258, 258, 263, 288, 313, 327, 340, 346, 373, 393, 426, 470, 513, 1170], "ζ = 1/4*": [35, 43, 70, 77, 93, 98, 114, 137, 138, 169, 177, 201, 238, 254, 258, 262, 296, 306, 322, 344, 353, 365, 386, 447, 487, 511, 1170], "ζ = 1/2": [62, 67, 70, 86, 92, 106, 118, 125, 131, 158, 170, 203, 243, 252, 259, 260, 300, 305, 319, 347, 353, 361, 385, 464, 504, 505, 1170]}}, "density_of_states": {"bin_width_cm-1": 100, "percent_of_modes": [14, 30, 20, 21, 7, 4, 0, 0, 0, 0, 0, 4]}, "mean_frequency_cm-1": 277, "mean_frequency_by_element_cm-1": {"La": 138, "O": 347}, "debye_temperature_of_the_mean_frequency_K": 532, "widest_gap_cm-1": 630, "branch_groups": [{"branches": 23, "range_cm-1": [0, 397], "kinetic_energy_percent": {"O": 61, "La": 39}}, {"branches": 3, "range_cm-1": [422, 522], "kinetic_energy_percent": {"O": 97}}, {"branches": 1, "range_cm-1": [1152, 1170], "kinetic_energy_percent": {"O": 100}}], "zero_point_energy_meV_per_atom": 51.5, "vibrational_free_energy_meV_per_atom": {"50 K": 51, "100 K": 49, "200 K": 35, "298 K": 13, "600 K": -95, "1000 K": -295}, "vibrational_entropy_J_per_K_mol_atoms": {"50 K": 2.3, "100 K": 7.6, "200 K": 17.9, "298 K": 25.8, "600 K": 41.6, "1000 K": 54.0}, "isochoric_heat_capacity_J_per_K_mol_atoms": {"50 K": 4.7, "100 K": 11.1, "200 K": 18.3, "298 K": 21.1, "600 K": 23.7, "1000 K": 24.4}, "isochoric_specific_heat_at_298_K_J_per_g_K": 0.37, "mean_on_site_force_constant_N_per_m": {"La": 195, "O": 162}, "rms_displacement_along_one_axis_at_298_K_Å": {"La": 0.078, "O": 0.113}, "rms_displacement_along_one_axis_at_0_K_Å": {"La": 0.034, "O": 0.066}, "rms_displacement_by_axis_at_298_K_Å": {"La": {"a": 0.077, "b": 0.077, "c": 0.083}, "O": {"a": 0.112, "b": 0.104, "c": 0.129}}}, "ground_state": {"method": "r²SCAN", "program": "dft", "energy_above_hull_meV_per_atom": 70, "magnetic_order": "ferromagnetic", "kind_of_order_is_decided_in_this_method": false}, "notes_on_the_results": {"notes": ["The optical frequencies at Γ are without the shift of the longitudinal modes, which takes none above the highest.", "The zone's boundary is listed only where a wave doubles the cell. The softest mode there has 89% of its kinetic energy on La and 11% on O. La moves furthest.", "The forces are those of its calculated ferromagnetic order at 0 K.", "The remaining notes are on the crystal's structure and ground state.", "The crystal lies 70 meV per atom above another structure of this formula, one built by analogy with a form of NdO₂, in space group C2/m.", "The magnetic order is undecided, since the lowest states are too close to rank with confidence.", "The gap depends on the order: in r²SCAN and on the same k-points, another state, with opposed spins and no net moment, has a gap that is 0.08 eV wider."]}, "run_times": {"this_property": ["r²SCAN single point, 136 runs (spin-polarised): from 24 s (9 atoms, 432 k-points) to 1.9 min (18 atoms, 216 k-points) on 16 vCPUs (AMD EPYC), summing to 1.8 h.", "PBEsol single point (9 atoms, 60 k-points, spin-polarised): 11 s on 4 vCPUs (AMD EPYC).", "PBEsol single point, 2 runs (9 atoms, spin-polarised): 13 s (360 k-points) and 24 s (300 k-points) on 16 vCPUs (AMD EPYC).", "PBEsol relaxation (9 atoms, 128 k-points, spin-polarised, 7 steps): 11 s on 16 vCPUs (AMD EPYC).", "PBEsol single point with band energies, 3 runs (9 atoms, 300 k-points, spin-polarised): from 12 s (bands at 37 k-points) to 19 s (bands at 454 k-points) on 16 vCPUs (AMD EPYC), summing to 44 s.", "PBEsol DFPT permittivity and Born charges with their ground state (9 atoms, 300 k-points, further k-points of its own for the field's response, spin-polarised): 70 s on 16 vCPUs (AMD EPYC).", "phonopy, phonon spectrum and thermal properties from given force constants (9 atoms): 3 s on 4 vCPUs (AMD EPYC).", "phonopy, phonon density of states from given force constants (9 atoms): 2 s on 4 vCPUs (AMD EPYC).", "phonopy, phonon dispersion from given force constants (9 atoms): 2 s on 4 vCPUs (AMD EPYC).", "Together these used 29 vCPU-hours."]}}